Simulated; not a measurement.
{"material": "amorphous Si₈₃Zr₁₇ oxynitride with 70% N", "family": "silicate glasses and oxynitrides", "design": {"base": "Si", "second": "Zr", "second_percent": 17, "third": null, "third_percent": 0, "fourth": null, "fourth_percent": 0, "nitrogen": 70}, "nominal_atomic_percent": {"N": 41.79, "O": 17.91, "Si": 33.45, "Zr": 6.85}, "method": "One cell of this glass, which learned potentials quenched from the melt and DFT then relaxed. One cell's values scatter about the glass's. Springs kept the hot anions from pairing. So fast a quench leaves more disorder than a real glass has, and the composition may really crystallise or unmix. VASP then calculated the cells in r²SCAN+rVV10 at one k-point, without spin. A cell counts as relaxed if no force is over 0.15 eV/Å. A learned potential proposes how the ions follow a strain or a field, and directions in which it slides are pinned. That can leave one cell's modulus a fifth too high. The moduli are Voigt's averages, an upper bound. Neighbours are counted within 1.32 times the cation's usual distance to its three nearest anions, and their means are over the cations. The mean bond length averages each kind of bond's median. The formation energy is from the elements' crystals and molecules, whose runs had their own cutoff and k-meshes, with no correction. The electrons' responses are plain r²SCAN's. The spectrum is of independent electrons on a finer mesh, with the empty bands raised by HSE06's shift. Tauc's line is fitted where α is 30,000 to 200,000 per cm, and no gap is given where it ends well below the cells' lowest transitions. The index is at 633 nm, from ε∞ in a finite field, with that spectrum's dispersion.", "check_against_measurements": {"summary": "Against measurements on dense films and bulk glasses of oxides and oxynitrides, this method's mean error, and its root-mean-square error in a change, were: density 1% low and 5% (45 cases); Young's modulus 18% low and 21% (29 cases); index 1% high and 3% (34 cases); dielectric constant κ 3% low and 37% (76 cases); Tauc gap 13% low and 23% (31 cases, and 1 with no value). Over amorphous materials of all sorts, they were 1% high and 2% for 50 bond lengths, and 1% high and 13% for 53 coordination numbers. No formation energy or thermal conductivity was compared.", "properties": {"density": {"bar": "met", "least_change_taken_as_resolved": "12%"}, "Young's modulus": {"bar": "missed, with an error in a change of 21% (23% among films), against a bar of 11% and 64% for predicting no change", "least_change_taken_as_resolved": "26%"}, "refractive index": {"bar": "missed, with an error in a change of 4.1% among films, against a bar of 3.5% and 19% for predicting no change", "least_change_taken_as_resolved": "7%"}, "dielectric constant κ": {"bar": "missed, with an error in a change of 37% (45% among films), against a bar of 15% and 90% for predicting no change", "least_change_taken_as_resolved": "45%"}, "Tauc gap": {"bar": "missed, with an error in a change of 23%, against a bar of 9% and 39% for predicting no change", "least_change_taken_as_resolved": "26%"}, "mean bond length": {"bar": "missed, with an error in a change of 2.7% among films, against a bar of 2% and 22% for predicting no change", "least_change_taken_as_resolved": "4%"}, "mean coordination number": {"bar": "missed, with an error in a change of 13% (15% among films), against a bar of 10% and 69% for predicting no change", "least_change_taken_as_resolved": "17%"}}}, "atoms_in_the_cell": {"N": 42, "O": 19, "Si": 34, "Zr": 7}, "density_g_per_cm3": 3.413, "youngs_modulus_gpa": 194.79, "mean_coordination": 4.366, "mean_bond_length_angstrom": 1.817, "formation_energy_ev_per_atom": -1.695, "static_dielectric_constant": 10.275, "refractive_index": 2.049, "tauc_gap_ev": 3.239, "bulk_modulus_gpa": 128.378, "shear_modulus_gpa": 78.097, "electronic_dielectric_constant": 4.043, "hse06_gap_between_levels_at_gamma_ev": 3.443, "failures": [], "structure_from_the_learned_potential": {"cubic_cell_side_angstrom": 10.654, "positions_angstrom": {"N": [[1.052, 10.43, 7.942], [8.09, 8.826, 2.527], [1.012, 5.727, 5.709], [10.228, 4.728, 1.627], [10.273, 7.572, 0.967], [10.406, 10.221, 0.2], [1.238, 2.585, 1.639], [1.543, 0.333, 5.24], [8.005, 9.961, 5.309], [3.777, 4.108, 1.793], [4.875, 6.689, 7.12], [10.427, 2.904, 9.855], [4.223, 2.187, 6.147], [8.04, 6.559, 1.278], [3.318, 1.878, 3.511], [3.101, 7.334, 5.116], [10.535, 7.788, 4.559], [2.958, 8.094, 8.323], [3.93, 5.854, 9.918], [4.973, 8.18, 9.669], [10.125, 3.832, 4.621], [4.252, 9.597, 6.598], [3.643, 9.802, 3.857], [6.596, 8.646, 7.471], [9.914, 0.069, 3.579], [7.979, 2.227, 5.229], [8.611, 2.816, 2.461], [10.23, 1.523, 6.75], [0.334, 8.051, 9.104], [6.599, 10.242, 9.844], [1.751, 10.632, 2.256], [9.584, 5.585, 9.663], [7.155, 0.665, 2.905], [8.162, 8.024, 9.836], [5.639, 0.666, 4.922], [4.431, 10.389, 1.05], [2.198, 2.098, 7.88], [5.748, 8.38, 4.54], [3.373, 4.769, 7.022], [6.413, 0.874, 7.328], [2.302, 8.621, 0.327], [5.819, 3.131, 3.565]], "O": [[8.777, 10.2, 8.282], [6.543, 4.618, 0.114], [4.499, 5.14, 4.509], [1.759, 3.089, 5.696], [3.548, 3.094, 9.921], [9.608, 4.085, 7.153], [5.67, 4.379, 8.387], [5.71, 5.865, 2.34], [1.125, 8.415, 6.475], [6.107, 2.188, 9.922], [9.236, 6.989, 7.351], [2.333, 0.702, 10.348], [1.689, 4.746, 0.081], [1.939, 4.351, 3.514], [5.874, 8.332, 1.346], [8.021, 3.386, 8.877], [4.352, 0.799, 8.681], [8.494, 5.45, 3.692], [7.821, 7.268, 5.252]], "Si": [[9.517, 4.014, 8.873], [1.379, 7.299, 5.274], [3.303, 7.645, 9.893], [4.1, 8.757, 5.063], [3.28, 4.453, 0.159], [1.096, 4.3, 4.871], [2.971, 3.143, 6.774], [7.55, 9.262, 8.763], [4.437, 5.412, 8.201], [9.358, 4.16, 3.021], [8.667, 8.19, 1.026], [6.587, 3.656, 9.506], [9.467, 2.813, 5.944], [4.841, 0.588, 6.553], [1.454, 8.776, 8.012], [0.521, 3.686, 0.574], [4.74, 2.108, 4.484], [1.244, 1.07, 6.77], [6.991, 8.571, 5.8], [2.538, 3.126, 2.586], [9.598, 5.978, 0.729], [3.92, 5.967, 5.819], [9.539, 7.149, 8.907], [7.395, 2.29, 3.448], [5.996, 0.912, 8.973], [4.97, 4.556, 3.002], [4.747, 8.328, 7.776], [2.455, 0.34, 3.787], [8.327, 10.235, 3.469], [5.433, 9.416, 0.126], [0.551, 8.663, 0.053], [7.193, 0.827, 5.796], [3.056, 1.668, 9.283], [2.742, 10.258, 0.912]], "Zr": [[7.197, 7.016, 3.263], [6.219, 6.55, 0.225], [9.571, 6.124, 5.533], [5.491, 10.018, 2.959], [10.228, 0.717, 9.008], [10.603, 0.893, 1.841], [10.39, 9.787, 5.369]]}}, "structure_relaxed_by_dft": {"cubic_cell_side_angstrom": 10.654, "positions_angstrom": {"N": [[1.055, 10.431, 7.957], [8.088, 8.835, 2.518], [0.998, 5.735, 5.691], [10.238, 4.725, 1.641], [10.268, 7.578, 0.975], [10.417, 10.226, 0.186], [1.25, 2.579, 1.632], [1.538, 0.323, 5.241], [8.009, 9.966, 5.299], [3.78, 4.114, 1.79], [4.87, 6.685, 7.129], [10.403, 2.899, 9.864], [4.207, 2.189, 6.146], [8.041, 6.561, 1.287], [3.317, 1.888, 3.511], [3.091, 7.348, 5.134], [10.52, 7.801, 4.548], [2.949, 8.094, 8.321], [3.928, 5.857, 9.921], [4.968, 8.193, 9.668], [10.124, 3.824, 4.618], [4.262, 9.603, 6.609], [3.651, 9.807, 3.854], [6.597, 8.644, 7.466], [9.924, 0.078, 3.571], [7.989, 2.235, 5.221], [8.617, 2.806, 2.452], [10.228, 1.514, 6.742], [0.331, 8.046, 9.111], [6.606, 10.235, 9.84], [1.754, 10.632, 2.262], [9.588, 5.582, 9.677], [7.157, 0.668, 2.905], [8.157, 8.014, 9.837], [5.643, 0.68, 4.921], [4.448, 10.375, 1.076], [2.198, 2.093, 7.886], [5.748, 8.383, 4.555], [3.357, 4.769, 7.023], [6.42, 0.878, 7.324], [2.306, 8.623, 0.328], [5.823, 3.143, 3.566]], "O": [[8.774, 10.198, 8.278], [6.574, 4.631, 0.098], [4.483, 5.139, 4.511], [1.742, 3.095, 5.706], [3.558, 3.094, 9.918], [9.623, 4.091, 7.149], [5.638, 4.346, 8.385], [5.715, 5.863, 2.331], [1.098, 8.413, 6.484], [6.135, 2.18, 9.928], [9.22, 6.97, 7.36], [2.364, 0.697, 10.358], [1.688, 4.735, 0.066], [1.936, 4.354, 3.509], [5.898, 8.323, 1.354], [8.013, 3.408, 8.839], [4.365, 0.811, 8.675], [8.474, 5.427, 3.698], [7.831, 7.272, 5.238]], "Si": [[9.516, 4.019, 8.875], [1.364, 7.31, 5.271], [3.297, 7.647, 9.891], [4.093, 8.768, 5.072], [3.284, 4.452, 0.159], [1.092, 4.304, 4.865], [2.961, 3.143, 6.779], [7.55, 9.25, 8.758], [4.425, 5.406, 8.2], [9.359, 4.152, 3.022], [8.66, 8.19, 1.02], [6.587, 3.654, 9.499], [9.474, 2.813, 5.943], [4.84, 0.597, 6.556], [1.443, 8.775, 8.014], [0.518, 3.681, 0.574], [4.738, 2.123, 4.487], [1.242, 1.063, 6.772], [6.999, 8.574, 5.798], [2.54, 3.132, 2.581], [9.604, 5.976, 0.751], [3.91, 5.974, 5.825], [9.536, 7.143, 8.916], [7.396, 2.297, 3.445], [6.011, 0.908, 8.97], [4.969, 4.564, 3.001], [4.744, 8.329, 7.783], [2.459, 0.344, 3.794], [8.337, 10.24, 3.449], [5.446, 9.413, 0.132], [0.556, 8.658, 0.061], [7.202, 0.839, 5.793], [3.063, 1.668, 9.282], [2.758, 10.254, 0.928]], "Zr": [[7.195, 7.013, 3.258], [6.228, 6.559, 0.214], [9.55, 6.092, 5.548], [5.509, 10.011, 2.974], [10.218, 0.71, 9.012], [10.611, 0.892, 1.829], [10.379, 9.786, 5.349]]}}, "run_times": ["melt and quench on the learned potential PET-MAD-S 1.6 (with VASP's single points, to correct its pressure), 6 runs (97 to 102 atoms): 4,944 to 6,184 s each on 4 vCPUs (AMD EPYC, Intel Xeon).", "r²SCAN+rVV10 relaxation in VASP, 6 runs (97 to 102 atoms): 175 to 527 s each on 16 vCPUs (AMD EPYC, Intel Xeon).", "r²SCAN response to a field in VASP, 4 runs (99 to 102 atoms): 583 to 1,574 s each on 16 vCPUs (AMD EPYC, Intel Xeon).", "r²SCAN+rVV10 force constants in VASP, 4 runs (99 to 102 atoms): 322 to 753 s each on 16 vCPUs (AMD EPYC, Intel Xeon).", "r²SCAN+rVV10 elastic constants in VASP, 6 runs (97 to 102 atoms): 554 to 881 s each on 16 vCPUs (AMD EPYC, Intel Xeon).", "HSE06 levels in VASP, 4 runs (99 to 102 atoms): 94 to 235 s each on 16 vCPUs (AMD EPYC, Intel Xeon).", "r²SCAN optical spectrum in VASP, 4 runs (99 to 102 atoms): 402 to 734 s each on 16 vCPUs (Intel Xeon)."]}